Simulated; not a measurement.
{"material": "amorphous SiO₂/largely crystalline HfO₂ with an oxide layer of 75% Zr and 25% Pb", "family": "dipole layers between amorphous silica and largely crystalline hafnia", "design": {"dopant": "Zr", "codopant": "Pb", "share": 25}, "added_cations_1e14_per_cm2": {"Pb": 1.81, "Zr": 5.44}, "method": "Learned potentials made this structure. NEP89 quenched the two films, and PET-MAD relaxed them, and then, with every mass set to 25 u, melted the middle of the stack at 5000 K, held it at 3200 K for 4.5 ps, cooled it to 1400 K in 9 ps and then to 100 K, and relaxed it. r²SCAN at 500 eV (PAW, Γ point, dipole correction) then relaxed it for up to 12 steps, towards 0.12 eV/Å. Atoms tagged 0 stayed where the potentials put them, and those tagged 2 moved as one body. The undoped stacks' and crystalline oxides' values were calculated beforehand in the DFT code, with the same PAW files. A threshold shift is the vacuum step of a blank, which is the same stack with a layer of HfO₂, less this stack's.", "check_against_measurements": "This method missed its check: for six elements, differences between mean shifts were 0.32 V off, where 0.25 was allowed and predicting no change gives 0.44. That supports a large change's direction, and not its size. The other quantities are unchecked. No measured shift was compared for Pb. No measured shift was compared for Zr.", "limits": "There is no silicon channel, gate metal or fixed charge, and the layer was put at the interface by hand. The potentials have no explicit long-range electrostatics. PET-MAD's energies favour large dipoles more than r²SCAN's do, so it probably exaggerates differences between layers. The slab's free faces can set its gap. The melt's height is fixed by an assumed volume for each oxide, which the added thickness mostly repeats.", "note": "This is one small glass. Its step scatters from glass to glass by 0.6 to 1.2 V, depending on the layer, so only the mean of many is a prediction. A state's shares are as the DFT code divides it among the atoms, and another division would give other shares.", "zero_of_the_shifts": "The blank only adds HfO₂ to HfO₂, which should shift nothing, yet its vacuum step lies 0.26 ± 0.05 V from that of the stack with no layer, for an unknown cause. So the zero of these shifts is unsure by about that much, and those from the blank were mostly more negative than the measured ones. This layer's mean shift is negative from the blank and positive from the stack with no layer, so the calculation doesn't show which way it moves a threshold.", "threshold_shift_of_all_cells_V": {"mean": -0.246, "standard_error": 0.059, "cells": 128, "mean_from_the_stack_with_no_layer": 0.019}, "r2SCAN": {"vacuum_step_hafnia_less_silica_eV": -0.664, "slab_gap_eV": 4.265, "highest_filled_state_shares": {"O": 0.8, "Si": 0.0, "Hf": 0.04, "Zr": 0.02, "Pb": 0.15}, "lowest_empty_state_shares": {"O": 0.41, "Si": 0.01, "Hf": 0.08, "Zr": 0.09, "Pb": 0.41}, "threshold_shift_V": -0.92, "largest_force_left_eV_per_angstrom": 0.111, "dopants": {"Pb": {"effective_coordination_number": 4.01, "oxygen_bond_angstrom": 2.425, "share_of_its_oxygens_on_Si": 0.0, "share_of_its_oxygens_on_Hf": 0.89}, "Zr": {"effective_coordination_number": 5.46, "oxygen_bond_angstrom": 2.083, "share_of_its_oxygens_on_Si": 0.12, "share_of_its_oxygens_on_Hf": 0.77}}, "Si_O_Si_bridges": 46, "oxygens_on_one_Si": 4, "O_O_bonds": 0}, "structure_from_the_learned_potentials": {"cell_angstrom": [10.5, 10.5, 29.0], "elements": "O O Si O O O O Si O O O Si O O O Si O Si Si O O O O O O O Si O Si Si O O O Si O O Si O Si O Si O O O O Si O O Si O Si O O O O Si O O Si O O Si Si O O Si Si O Si Si O O O Hf O Hf O Hf Hf Hf Hf Hf O O O O O Hf O O O O O O O Hf O Hf O Hf O Hf O O Hf O Hf O Hf O O O Hf O O O O Hf O O O O O Hf O Hf Hf O O O Hf O Hf O O O O Hf O Hf O O O O O Zr Zr Pb O O O O Zr O Zr Zr O O O O O O Pb O Zr O", "tags": "0111011001111001111101001101100101010000011001100000110001111011000011011112221212222212111212112221222111221211112221221212112112111111222221211111111111111111111111", "positions_angstrom": [[8.967, 6.445, 8.07], [10.018, 9.022, 11.931], [9.71, 2.238, 12.945], [5.015, 6.632, 9.717], [9.405, 0.626, 7.956], [8.06, 7.675, 10.312], [9.083, 4.943, 10.147], [9.169, 3.607, 6.202], [5.308, 5.463, 5.243], [8.206, 1.649, 12.744], [7.54, 8.553, 12.591], [7.145, 6.974, 12.947], [3.543, 7.736, 11.487], [7.286, 8.563, 7.834], [1.901, 3.538, 7.483], [0.552, 10.264, 11.642], [9.256, 1.935, 18.289], [2.051, 4.357, 8.874], [9.65, 10.242, 9.246], [2.896, 9.448, 9.591], [4.008, 9.13, 7.323], [3.658, 4.645, 8.919], [6.119, 5.39, 7.675], [0.86, 5.498, 8.744], [4.439, 10.436, 11.4], [5.62, 1.997, 13.212], [3.455, 10.267, 8.319], [7.178, 3.825, 11.791], [3.27, 9.271, 11.15], [6.698, 5.622, 6.124], [3.082, 10.198, 5.161], [0.476, 0.159, 10.063], [2.336, 0.606, 7.495], [8.49, 8.894, 11.334], [7.866, 4.524, 5.776], [0.225, 1.108, 12.426], [9.377, 0.523, 6.33], [7.292, 7.122, 5.768], [1.704, 3.716, 5.881], [3.676, 7.601, 5.028], [1.979, 0.696, 5.9], [2.046, 9.811, 12.068], [5.81, 6.528, 12.166], [3.804, 6.419, 7.207], [4.608, 0.813, 8.841], [2.948, 3.63, 11.536], [6.367, 1.591, 10.735], [8.884, 2.026, 5.877], [8.414, 7.812, 8.745], [9.402, 3.874, 7.787], [4.685, 5.792, 8.398], [0.396, 0.261, 5.752], [1.798, 3.71, 10.352], [2.468, 3.249, 13.028], [2.661, 4.949, 5.318], [9.754, 5.168, 8.692], [0.123, 4.007, 5.519], [9.768, 3.686, 12.233], [6.819, 2.27, 12.161], [3.721, 5.078, 11.598], [8.415, 10.218, 10.356], [7.172, 8.71, 6.2], [8.595, 4.639, 11.647], [3.904, 2.437, 10.938], [8.358, 9.813, 5.831], [4.127, 9.036, 5.706], [3.829, 6.07, 5.625], [2.122, 2.226, 5.324], [4.504, 6.45, 11.259], [4.835, 1.24, 10.409], [5.762, 9.239, 5.534], [9.775, 8.722, 8.717], [2.218, 4.052, 18.499], [7.381, 3.081, 18.535], [2.661, 0.925, 14.89], [3.876, 9.439, 22.438], [0.375, 5.558, 23.918], [2.123, 1.602, 23.541], [3.914, 8.347, 18.698], [7.372, 4.195, 22.448], [5.608, 5.726, 19.793], [2.125, 6.854, 23.546], [9.114, 5.605, 21.966], [7.376, 8.003, 23.972], [9.112, 0.354, 21.954], [0.374, 8.0, 23.968], [3.879, 9.671, 20.328], [0.374, 4.192, 22.443], [7.408, 9.651, 20.342], [7.237, 6.924, 20.202], [7.382, 1.703, 20.017], [5.627, 8.324, 22.157], [4.292, 6.418, 15.394], [2.123, 5.604, 21.962], [0.376, 4.936, 20.154], [2.136, 10.162, 16.482], [7.372, 2.75, 23.97], [7.374, 9.441, 22.438], [9.121, 3.078, 22.154], [8.928, 5.839, 19.807], [9.123, 8.324, 22.154], [0.373, 9.44, 22.439], [7.368, 0.308, 23.912], [7.564, 2.408, 16.538], [9.493, 1.673, 16.177], [2.464, 6.706, 18.096], [9.12, 1.604, 23.54], [5.622, 3.078, 22.156], [2.11, 0.42, 19.784], [5.625, 5.607, 21.964], [3.875, 1.701, 19.985], [3.75, 8.63, 16.591], [2.444, 6.81, 16.094], [5.295, 0.108, 15.456], [3.876, 0.305, 23.911], [2.126, 3.075, 22.151], [0.374, 2.748, 23.963], [9.161, 0.448, 19.798], [5.621, 0.355, 21.952], [3.874, 7.999, 23.968], [7.315, 4.424, 20.245], [2.124, 8.325, 22.154], [5.587, 7.108, 18.268], [5.626, 6.854, 23.55], [8.32, 0.237, 15.375], [3.88, 2.871, 18.27], [5.622, 1.601, 23.541], [4.492, 9.06, 13.667], [3.975, 4.378, 20.244], [0.366, 0.307, 23.911], [5.598, 0.589, 19.903], [2.158, 9.407, 18.426], [2.383, 5.591, 19.821], [5.561, 9.726, 18.416], [3.898, 6.928, 20.187], [0.589, 1.834, 19.926], [7.371, 5.558, 23.928], [9.123, 6.855, 23.55], [3.871, 2.747, 23.97], [3.874, 4.191, 22.445], [2.121, 0.352, 21.958], [6.918, 8.722, 16.506], [3.874, 5.557, 23.92], [9.076, 7.293, 18.465], [5.701, 1.738, 18.1], [1.926, 3.285, 15.066], [4.291, 0.51, 13.795], [5.558, 4.532, 15.618], [0.206, 0.09, 16.513], [9.004, 4.439, 18.343], [1.399, 8.395, 15.597], [2.618, 1.295, 17.834], [5.344, 8.234, 15.28], [8.383, 5.995, 12.518], [0.294, 3.336, 18.626], [7.317, 8.33, 18.653], [0.294, 9.804, 20.31], [8.362, 10.089, 18.09], [5.651, 4.31, 18.148], [10.216, 2.51, 14.451], [3.673, 3.333, 16.167], [1.632, 5.202, 15.268], [9.38, 8.725, 15.832], [0.628, 2.924, 16.672], [6.758, 0.358, 16.736], [6.832, 6.948, 14.506]]}, "structure_after_r2SCAN": {"cell_angstrom": [10.5, 10.5, 29.0], "elements": "O O Si O O O O Si O O O Si O O O Si O Si Si O O O O O O O Si O Si Si O O O Si O O Si O Si O Si O O O O Si O O Si O Si O O O O Si O O Si O O Si Si O O Si Si O Si Si O O O Hf O Hf O Hf Hf Hf Hf Hf O O O O O Hf O O O O O O O Hf O Hf O Hf O Hf O O Hf O Hf O Hf O O O Hf O O O O Hf O O O O O Hf O Hf Hf O O O Hf O Hf O O O O Hf O Hf O O O O O Zr Zr Pb O O O O Zr O Zr Zr O O O O O O Pb O Zr O", "tags": "0111011001111001111101001101100101010000011001100000110001111011000011011112221212222212111212112221222111221211112221221212112112111111222221211111111111111111111111", "positions_angstrom": [[8.967, 6.445, 8.07], [10.011, 9.057, 11.927], [9.761, 2.274, 12.975], [5.025, 6.638, 9.713], [9.405, 0.626, 7.956], [8.066, 7.689, 10.31], [9.108, 4.961, 10.154], [9.169, 3.607, 6.202], [5.308, 5.463, 5.243], [8.255, 1.687, 12.742], [7.528, 8.588, 12.57], [7.175, 7.011, 12.959], [3.618, 7.787, 11.518], [7.286, 8.563, 7.834], [1.901, 3.538, 7.483], [0.556, 10.289, 11.642], [9.408, 2.096, 18.37], [2.052, 4.356, 8.88], [9.653, 10.246, 9.246], [2.912, 9.454, 9.6], [4.008, 9.13, 7.323], [3.659, 4.646, 8.906], [6.119, 5.39, 7.675], [0.86, 5.498, 8.744], [4.432, 10.489, 11.419], [5.678, 2.071, 13.199], [3.455, 10.267, 8.319], [7.218, 3.854, 11.76], [3.29, 9.306, 11.163], [6.698, 5.622, 6.124], [3.082, 10.198, 5.161], [0.474, 0.177, 10.062], [2.336, 0.606, 7.495], [8.49, 8.917, 11.326], [7.866, 4.524, 5.776], [0.266, 1.14, 12.435], [9.377, 0.523, 6.33], [7.292, 7.122, 5.768], [1.704, 3.716, 5.881], [3.676, 7.601, 5.028], [1.979, 0.696, 5.9], [2.035, 9.795, 12.059], [5.849, 6.529, 12.181], [3.804, 6.419, 7.207], [4.608, 0.813, 8.841], [2.986, 3.663, 11.544], [6.393, 1.602, 10.728], [8.884, 2.026, 5.877], [8.414, 7.812, 8.745], [9.402, 3.874, 7.787], [4.685, 5.792, 8.398], [0.396, 0.261, 5.752], [1.819, 3.727, 10.368], [2.538, 3.294, 13.048], [2.661, 4.949, 5.318], [9.754, 5.168, 8.692], [0.123, 4.007, 5.519], [9.799, 3.723, 12.256], [6.871, 2.303, 12.139], [3.74, 5.122, 11.589], [8.41, 10.23, 10.341], [7.172, 8.71, 6.2], [8.63, 4.671, 11.658], [3.947, 2.492, 10.913], [8.358, 9.813, 5.831], [4.127, 9.036, 5.706], [3.829, 6.07, 5.625], [2.122, 2.226, 5.324], [4.544, 6.481, 11.269], [4.851, 1.266, 10.408], [5.762, 9.239, 5.534], [9.775, 8.725, 8.718], [2.373, 4.214, 18.564], [7.531, 3.234, 18.606], [2.773, 1.041, 14.964], [4.026, 9.619, 22.515], [0.525, 5.738, 23.995], [2.274, 1.782, 23.619], [4.057, 8.506, 18.777], [7.522, 4.375, 22.525], [5.75, 5.886, 19.875], [2.275, 7.034, 23.623], [9.265, 5.785, 22.044], [7.527, 8.183, 24.05], [9.262, 0.534, 22.032], [0.524, 8.18, 24.046], [4.036, 9.842, 20.403], [0.524, 4.372, 22.521], [7.558, 9.82, 20.415], [7.382, 7.09, 20.285], [7.529, 1.872, 20.093], [5.777, 8.504, 22.234], [4.448, 6.543, 15.538], [2.273, 5.784, 22.04], [0.519, 5.094, 20.219], [2.263, 10.293, 16.573], [7.522, 2.93, 24.048], [7.524, 9.621, 22.516], [9.271, 3.258, 22.232], [9.07, 5.992, 19.876], [9.273, 8.504, 22.231], [0.523, 9.62, 22.517], [7.519, 0.488, 23.99], [7.706, 2.549, 16.608], [9.621, 1.805, 16.247], [2.6, 6.861, 18.168], [9.27, 1.784, 23.618], [5.772, 3.258, 22.234], [2.26, 0.591, 19.863], [5.776, 5.787, 22.042], [4.021, 1.876, 20.056], [3.888, 8.784, 16.664], [2.583, 6.934, 16.174], [5.436, 0.26, 15.496], [4.026, 0.485, 23.988], [2.276, 3.255, 22.229], [0.524, 2.928, 24.041], [9.299, 0.61, 19.869], [5.771, 0.535, 22.03], [4.025, 8.179, 24.046], [7.465, 4.589, 20.308], [2.274, 8.505, 22.231], [5.728, 7.262, 18.357], [5.776, 7.034, 23.628], [8.45, 0.358, 15.457], [4.021, 3.016, 18.331], [5.772, 1.781, 23.618], [4.571, 9.158, 13.749], [4.12, 4.554, 20.326], [0.516, 0.487, 23.988], [5.742, 0.752, 19.978], [2.304, 9.565, 18.518], [2.528, 5.751, 19.895], [5.707, 9.881, 18.494], [4.033, 7.098, 20.265], [0.758, 2.018, 19.993], [7.521, 5.738, 24.006], [9.273, 7.035, 23.627], [4.021, 2.927, 24.048], [4.024, 4.371, 22.522], [2.271, 0.532, 22.036], [7.032, 8.844, 16.582], [4.024, 5.737, 23.997], [9.203, 7.451, 18.534], [5.847, 1.888, 18.173], [2.068, 3.393, 15.122], [4.384, 0.609, 13.861], [5.717, 4.649, 15.691], [0.346, 0.24, 16.616], [9.152, 4.6, 18.405], [1.519, 8.517, 15.724], [2.756, 1.451, 17.901], [5.47, 8.354, 15.354], [8.412, 6.029, 12.529], [0.447, 3.498, 18.679], [7.446, 8.484, 18.742], [0.44, 9.987, 20.383], [8.505, 10.24, 18.154], [5.79, 4.462, 18.218], [10.285, 2.558, 14.472], [3.818, 3.462, 16.215], [1.817, 5.316, 15.313], [9.53, 8.847, 16.008], [0.747, 3.088, 16.702], [6.884, 0.488, 16.794], [6.891, 7.03, 14.523]]}, "run_times": ["melt and quench of 2 cells with the learned potential PET-MAD, 64 runs (166 atoms): 2,293 to 5,320 s each on 4 vCPUs (AMD EPYC, Intel Xeon).", "r²SCAN relaxation, 128 runs (166 atoms): 128 to 1,080 s each on 16 vCPUs (AMD EPYC, Intel Xeon).", "HSE06 single point, 4 runs (166 atoms): 468 to 737 s each on 16 vCPUs (AMD EPYC, Intel Xeon)."]}